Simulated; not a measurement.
{"formula": "FePt4", "space_group": "I4/m", "property": "relaxed structure and formation energy", "method": {"name": "r²SCAN", "program": "our DFT code", "known_error": "On magnetic metals in our tests, it missed measured formation enthalpies by 0.08 eV per atom and volumes by 2% on average. Its competing phases and elements may have used one too. Put on one zero, their energies agreed within 0.13 meV per atom in nine of ten, but about one magnetic run in fifty ended in another state."}, "notes": ["A learned potential took the relaxation's first steps, and DFT finished it. No distortion of lower symmetry was looked for, except any that an order of spins or orbitals brings, so the crystal may be unstable against one.", "The values with spin–orbit coupling rest on a further run, with no atom moved and the spins started along c. All the others leave it out. In our tests on six compounds, our DFT code and VASP differed by 0.01 eV per atom on average in the coupling's effect on the formation energy.", "The hull is built from a list of measured and predicted phases of these elements, in the same method. Most of those were relaxed by a learned potential and then loosely by DFT, which in a few left the potential's cell as it was.", "In our tests the cohesive energies of 22 transition metals missed by 0.4 eV per atom on average, and a compound carries its elements' errors in proportion.", "The states at the Fermi level are averaged over about 0.1 eV.", "The formation energy is relative to ferromagnetic bcc Fe and fcc Pt.", "r²SCAN puts the magnetic metals Cr, Fe and Co too low in energy beside many of their compounds, so one that has been made can seem unstable, most of all where that element is among its competing phases. In our tests, the formation energies of CoSb, Co₂P, Zr₂Co, HfCo₂, FeGe, FeSi and Cr₃Si lay about 0.1 to 0.2 eV per atom above measured ones, but those of Pt's alloys with Cr or Fe (CrPt₃, FePt, FePt₃ and Fe₃Pt) lay about as far below.", "r²SCAN can give a metal moments that are too large, or that the real one lacks, and can choose the wrong order."], "values": {"formation_energy_eV_per_atom": -0.189, "energy_above_hull_meV_per_atom": 65, "cohesive_energy_eV_per_atom": 5.67, "band_gap_eV": 0.0, "states_at_fermi_level_per_eV_per_atom": 0.99, "unenhanced_sommerfeld_coefficient_mJ_per_K2_per_mol_of_atoms": 2.34, "density_g_per_cm3": 18.71, "volume_Å3_per_atom": 14.84, "magnetic_order": "ferromagnetic", "kind_of_order_is_decided_in_this_method": true, "net_moment_μB_per_formula_unit": 4.8, "formation_energy_with_spin_orbit_eV_per_atom": -0.179, "band_gap_with_spin_orbit_eV": 0.0, "states_at_fermi_level_with_spin_orbit_per_eV_per_atom": 1.05, "dimensions_of_bonding": 3, "is_polar": false, "nearest_neighbours_Å": {"Pt–Pt": 2.72, "Fe–Pt": 2.73}, "neighbours": {"Fe": "12 Pt (4 at 2.73 and 8 at 2.76 Å) [cuboctahedron]", "Pt": "9 Pt at 2.72 to 2.80 Å and 3 Fe (1 at 2.73 and 2 at 2.76 Å) [cuboctahedron]"}, "shortest_distances_of_other_pairs_Å": {"Fe–Fe": 3.92}, "lowest_mixture_of_other_formulas": [{"formula": "FePt5", "space_group": "Cmmm", "share_of_atoms": 0.6, "formation_energy_eV_per_atom": -0.225, "structure_is_from": "OQMD"}, {"formula": "FePt3", "space_group": "Pm-3m", "share_of_atoms": 0.4, "formation_energy_eV_per_atom": -0.297, "structure_is_from": "the Materials Project"}], "energy_above_that_mixture_meV_per_atom": 65}, "structure": {"cell": {"a": 6.153, "c": 3.921}, "sites": [["Fe", "2a", 0, 0, 0], ["Pt", "8h", 0.2019, 0.3957, 0]], "relaxed_in": "r²SCAN", "before_relaxation": {"source": "a calculated one from the Alexandria database", "space_group": "I4/m", "cell": {"a": 6.216, "c": 3.916}, "sites": [["Fe", "2a", 0, 0, 0], ["Pt", "8h", 0.2027, 0.3958, 0]]}}, "notes_on_the_results": {"notes": ["Another structure of this formula, one built by analogy with a form of OsPt₄, in space group R-3m, lies 47 meV per atom above the crystal.", "The relaxed crystal is itself among the listed phases, one from Alexandria."]}, "run_times": {"relaxation_and_ground_state": ["The learned potential PET-OMat, first guess at the structure, which DFT may not use (5 atoms): 9 s on 4 vCPUs (AMD EPYC).", "Our DFT code, r²SCAN single point, 6 runs: from 6 s (5 atoms, 160 k-points, spin-polarised) to 17 s (5 atoms, 1,215 k-points, spin-polarised) on 4 vCPUs (AMD EPYC), summing to 71 s.", "Our DFT code, r²SCAN single point, 7 runs (spin-polarised): from 9 s (10 atoms, 320 k-points, light settings) to 36 s (10 atoms, 648 k-points) on 16 vCPUs (AMD EPYC), summing to 2.1 min.", "Our DFT code, r²SCAN relaxation, 3 runs (spin-polarised): from 9 s (5 atoms, 500 k-points, 5 steps) to 28 s (20 atoms, 150 k-points, 4 steps) on 16 vCPUs (AMD EPYC), summing to 50 s.", "Our DFT code, r²SCAN single point (5 atoms, 640 k-points, spin-polarised, light settings): 37 s on 4 vCPUs (AMD EPYC).", "Our DFT code, r²SCAN single point with band energies (5 atoms, 1,215 k-points, bands at 411 k-points, spin-polarised): 18 s on 16 vCPUs (AMD EPYC).", "Our DFT code, r²SCAN single point with density of states (5 atoms, 360 k-points, 2,880-point k-mesh for the density of states, spin-polarised): 16 s on 16 vCPUs (AMD EPYC).", "Our DFT code, r²SCAN+SOC single point with density of states (5 atoms, 360 k-points, 2,880-point k-mesh for the density of states): 45 s on 16 vCPUs (AMD EPYC).", "Together these used 76 vCPU-minutes."]}}